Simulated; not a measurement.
{"formula": "Pd4Pt5Ga4", "space_group": "I4/m", "property": "plasma frequency and Fermi velocity", "method": {"name": "r²SCAN", "program": "The DFT code and BoltzTraP2 26.3.1", "known_error": "In our tests on 28 metals, its plasma frequencies missed the measured ones by 13% in the median and were mostly too high, most of all in the magnets Fe and FeSn, at 1.7 and 2.6 times the measured."}, "notes": ["BoltzTraP2 interpolated the bands from 404 irreducible k-points. The sums over the Fermi surface are at 300 K, without spin–orbit coupling. The plasma frequency is Drude's, unscreened. All electrons are taken to have one mean free path λ, which isn't calculated. Correlations that make electrons heavier are left out."], "structure": {"cell": {"a": 9.715, "c": 4.089}, "sites": [["Pd", "8h", 0.1023, 0.3888, 0], ["Pt", "2a", 0, 0, 0], ["Pt", "8h", 0.3184, 0.5957, 0], ["Ga", "8h", 0.1131, 0.759, 0]], "relaxed_in": "r²SCAN", "starting_structure": "a calculated one from the Alexandria database"}, "values": {"plasma_frequency_eV": 3.57, "rms_fermi_velocity_1e5_m_per_s": 4.32, "resistivity_times_mean_free_path_1e-16_ohm_m2": 19.2, "lowest_plasma_frequency_eV": 3.39, "highest_plasma_frequency_eV": 3.66, "resistivity_times_mean_free_path_along_best_axis_1e-16_ohm_m2": 18.2, "resistivity_times_mean_free_path_along_worst_axis_1e-16_ohm_m2": 19.8}, "ground_state": {"method": "r²SCAN", "program": "dft", "energy_above_hull_meV_per_atom": 30, "magnetic_order": "none"}, "notes_on_the_results": {"notes": ["The plasma frequency is 3.66 eV in the ab plane and 3.39 along c, with a root mean square of 3.57. On their own k-mesh, these sums have 0.39 states per eV and atom at the Fermi level.", "The resistivity times λ is 19.8 × 10⁻¹⁶ Ω m² in the ab plane and 18.2 along c, with a harmonic mean of 19.2."]}, "run_times": {"this_property": ["r²SCAN single point with band energies, 5 runs (13 atoms, 320 k-points): from 12 s (bands at 56 k-points) to 30 s (bands at 320 k-points) on 16 vCPUs (AMD EPYC), summing to 1.9 min.", "BoltzTraP2, band interpolation and Boltzmann transport, 3 runs (13 atoms): from 6 s (6 bands, 56 irreducible k-points) to 7 s (7 bands, 404 irreducible k-points) on 4 vCPUs (AMD EPYC), summing to 20 s.", "Together these used 31 vCPU-minutes."]}}